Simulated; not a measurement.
{"fragment": "Al(CH3)2Cl", "formula": "AlC2H6Cl", "face": "η₂-CuAl(001)", "about": "Part of a network of reactions for the thermal atomic layer deposition of CuAl on itself. The slab was cut from the crystal at rev-vdW-DF2's lattice (a = 12.064, b = 4.085, c = 6.914 Å), and is 11.3 Å thick, with its lowest 70% of atoms held and Al and Cu outermost. That cell is monoclinic, with β = 124.9°. In rev-vdW-DF2 it had the lowest surface energy of 43 endings of 6 low-index faces that aren't polar, each in its smallest cell, at chemical potentials midway between those of the film's equilibria with its two neighbouring solids. In rev-vdW-DF2's tests of this slab with Cl, CO and an adatom, a finer k-mesh than the energies' moved an energy of adsorption by up to 0.02 eV (1.6%), a wider cell (where the site was the same) by 0.01 eV (1.1%), and more held layers by 0.05 eV (3.6%), where the percentages are of those energies' mean size. The film is taken to be this form of the crystal, though it may grow in another, or be amorphous.", "method": "Plane-wave PAW DFT. rev-vdW-DF2 made the structures and vibrations, from starts that learned potentials proposed, and r²SCAN+rVV10, optB88-vdW and RPBE are single points on those structures. optB88-vdW is close kin to rev-vdW-DF2, so their agreement shows little, and RPBE has no dispersion, so it binds large fragments too weakly. A star marks what is adsorbed. Each fragment is alone in its cell on a clean face, where a film that grows is crowded and rough. Energies are electronic, with no zero-point energy unless they say so. The slab is Al60Cu55, with its lowest 80 atoms held, in a cell of 1.23 nm² by 30 Å, with a dipole correction. Its k-mesh is 2×2 shifted for structures and 3×3 shifted for energies, which are extrapolated from a Gaussian smearing of 0.2 eV. Each energy had a search for lower electronic states. rev-vdW-DF2's also tested for a magnet, and the other methods have spin only where it found one. Free molecules and solids were relaxed in rev-vdW-DF2 too, in cells and meshes of their own, and each method has one cutoff for them and the slab. Atoms count as bonded within 1.22 times the sum of their covalent radii plus 0.1 Å, and hollows of different stacking aren't told apart. Wavenumbers are with the slab held still, so by the reduced mass the stretch of a bond to one of its atoms is too low, by up to about half where that atom is much the lighter.", "search": "The learned potential PET-MAD relaxed 112 starts, which were made by bringing the free molecule down onto the face, and as that could put its centre on the slab, 48 more that were docked. It then tried 64 changes to the lowest. Another learned potential relaxed 144 more starts. DFT relaxed 5 of the proposed structures.", "known_errors": ["Against 9 binding energies of H, O and small molecules on Ru, Rh and Ir, derived from measurements, the mean absolute error was 0.33 eV (29% of the mean size) in rev-vdW-DF2, 0.49 (43%) in r²SCAN+rVV10, 0.33 (29%) in optB88-vdW and 0.29 (25%) in RPBE. In rev-vdW-DF2, all of them were too strong. RPBE's error is mostly that of NH₃ and two alkanes, which it binds too weakly or not at all. In rev-vdW-DF2, 7 differences between them of over 0.2 eV (0.61 on average) were 25% off, and 100% had the right sign. So rev-vdW-DF2 missed our pass mark (0.2 eV and 25%, with differences under 50% off and 85% right in sign). Trends between faces are barely tested. No measured case had a halogen, a precursor or a large ligand, or was on Mo or a compound.", "In all 26 whole reactions that were checked against tabulated enthalpies (of metal halides, carbonyls and RuO₄), all four methods put the way from the gaseous precursor to the film too far uphill, by a mean 1.6 to 1.9 eV a molecule (47% to 57% of the mean size). Their spread doesn't show this error, and how it's shared among the steps is unknown.", "A random 75 early fragments were searched again, about three times as hard and from another seed. In rev-vdW-DF2 that found a state over 0.1 eV lower (3% of a mean formation energy) in 6 of them, by at most 0.8 eV. The larger ones among them had had about 50 to 65 starts on PET-MAD, where later ones have 112."], "adsorption_energy_eV": {"reaction": "Al(CH3)2Cl(g) → Al(CH3)2Cl*", "rev-vdW-DF2": -1.61, "r²SCAN+rVV10": -1.83, "optB88-vdW": -1.65, "RPBE": -0.77, "range": "1.06 eV, 72% of their mean size (0.22 eV without RPBE)", "signs": "agree"}, "formation_energy_eV": {"reaction": "Al(solid) + 2 CH4(g) + HCl(g) → Al(CH3)2Cl* + 1.5 H2(g)", "rev-vdW-DF2": -1.47, "r²SCAN+rVV10": -1.61, "optB88-vdW": -1.72, "RPBE": -0.52, "range": "1.20 eV, 90% of their mean size (0.25 eV without RPBE)", "signs": "agree"}, "desorption": {"about": "Whole, by detailed balance with an ideal gas, assuming that every collision sticks with no barrier, on 15 sites a nm². It may react sooner. The adsorbate's atoms vibrate harmonically on a rigid slab, with imaginary modes and those under 50 cm⁻¹ raised to that, which understates the entropy of what is loosely bound.", "°C": [200, 300, 400], "rev-vdW-DF2_zero_point_change_on_adsorbing_eV": 0.02, "free_energy_of_adsorption_at_10_Pa_eV": {"rev-vdW-DF2": [-0.22, 0.06, 0.34], "r²SCAN+rVV10": [-0.44, -0.16, 0.12], "optB88-vdW": [-0.26, 0.02, 0.3], "RPBE": [0.62, 0.9, 1.18]}, "log10_rate_constant_per_s": {"rev-vdW-DF2": [1.6, 4.4, 6.4], "r²SCAN+rVV10": [-0.8, 2.5, 4.7], "optB88-vdW": [1.2, 4.1, 6.1], "RPBE": [10.6, 11.8, 12.7], "range": [11.4, 9.3, 8.0], "range_without_RPBE": [2.4, 1.9, 1.7]}}, "in_rev-vdW-DF2": {"bonded": "Al to 2 Al and 1 Cu; C to 1 Al; Cl to 1 Al", "bonds_to_the_slab_Å": {"Al1–Cu(s)": [2.37], "Al1–Al(s)": [2.7, 3.1], "C2–Al(s)": [2.18], "Cl10–Al(s)": [2.38]}, "own_bonds_Å": {"Al1–C2": 2.19, "Al1–C6": 1.96, "Al1–Cl10": 2.37}, "bader_charge_e": -0.34, "bader_charges_e": {"Al1": 2.08, "C2": -0.91, "C6": -0.7, "Cl10": -0.88}, "work_function_eV": {"clean": 4.09, "with_it": 4.05}, "d_band_centre_of_the_bonded_atoms_when_clean_eV": -3.45, "largest_move_of_a_slab_atom_Å": 0.25, "wavenumbers_cm-1": "56 74 80 108 123 157 163 177 202 215 267 301 393 503 615 637 655 672 1176 1199 1376 1383 1398 1404 2888 2929 2937 3004 3010 3014", "poses_and_their_eV_above_it_on_the_structures_mesh": [["Al to 2 Al and 1 Cu; C to 1 Al; Cl to 1 Al", 0.0], ["Al to 2 Al and 1 Cu; C to 1 Al; Cl to 1 Al", 0.09], ["Al to 2 Al and 1 Cu; C to 1 Al; Cl to 1 Al", 0.11], ["Al to 3 Al and 2 Cu; C to 1 Al; Cl to 1 Al", 0.4]], "structure_Å": "Al1 0.00 0.00 2.14; C2 -0.74 2.05 2.31; H3 0.14 2.10 2.98; H4 -0.74 3.07 1.89; H5 -1.64 1.95 2.93; C6 -0.64 -0.81 3.81; H7 -0.22 -1.82 3.93; H8 -1.73 -0.90 3.81; H9 -0.34 -0.21 4.69; Cl10 2.33 0.30 2.41; Cu(s) -0.15 -0.77 -0.10; Al(s) -1.13 1.54 0.23; Al(s) 2.33 -0.52 0.17"}, "run_times": ["a search for a fragment's poses with the learned potential PET-MAD (125 atoms): 1,833 s on 16 vCPUs (Intel Xeon).", "relaxations with a learned potential, and not DFT (125 atoms): 37 s on one shared H100.", "rev-vdW-DF2 relaxation of a slab, 6 runs (115 to 125 atoms): 109 to 333 s each on 16 vCPUs (AMD EPYC, Intel Xeon).", "rev-vdW-DF2 single point on a slab, with a search for lower electronic states, 3 runs (115 to 125 atoms): 36 to 521 s each on 16 vCPUs (AMD EPYC).", "r²SCAN+rVV10 single point on a slab, with a search for lower electronic states, 2 runs (115 to 125 atoms): 221 to 228 s each on 16 vCPUs (AMD EPYC).", "optB88-vdW single point on a slab, with a search for lower electronic states, 2 runs (115 to 125 atoms): 135 to 204 s each on 16 vCPUs (Intel Xeon).", "RPBE single point on a slab, with a search for lower electronic states, 2 runs (115 to 125 atoms): 85 to 122 s each on 16 vCPUs (AMD EPYC, Intel Xeon).", "rev-vdW-DF2 force constants of an adsorbate by finite differences in the DFT code, 2 runs (125 atoms): 687 to 1,571 s each on 16 vCPUs (AMD EPYC, Intel Xeon)."]}